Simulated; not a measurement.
{"formula": "Hf3NbFe2", "space_group": "P4/mmm", "property": "magnetocrystalline anisotropy and orbital moments", "method": {"name": "r²SCAN with spin–orbit coupling, in the projected form, by second variation, summed by tetrahedra", "program": "dft", "known_error": "On 20 ferromagnetic metals in our tests, given their measured structures and orders, it had the measured easy direction for 16 and the anisotropy constant within a factor of two for 10, but another order can reverse its sign. r²SCAN has no unique form for spins that can tilt. On 60 random magnets with small cells, in the DFT code but with smearing, older PAW data and coarser k-meshes, the spin–orbit part in its multicollinear form, which we trust less, differed from the projected form's by a median of 21%, and had the other sign for 6. In the projected form, second variation came within 10% of self-consistent runs for 56 of the 58 of those that had both."}, "notes": ["In the calculated order, spins are opposed in all of the Fe–Fe pairs at 3.14 Å and in none at 3.17 Å. The real crystal's pattern can be another.", "The anisotropy is for 0 K, and includes the dipolar energy. We haven't tested the orbital moments against measurements.", "An element's sites are numbered as they come in the structure.", "The remaining notes are on the crystal's structure and ground state.", "r²SCAN puts the magnetic metals Cr, Fe and Co too low in energy beside many of their compounds, so one that has been made can seem unstable, most of all where that element is among its competing phases.", "r²SCAN can give a metal moments that are too large, or that the real one lacks, and can choose the wrong order."], "caution": "Some of these results are doubtful; see the notes after them.", "values": {"anisotropy_constant_MJ_per_m3": -0.22, "anisotropy_energy_meV_per_magnetic_atom": -0.072, "easy_plane_at_right_angles_to": "c", "direction_is_clear_of_the_k_point_error": true, "orbital_moments_μB": {"spins along c": {"Hf2": -0.02, "Nb": -0.011, "Fe": 0.018}, "spins along [110]": {"Hf2": -0.017, "Nb": -0.013, "Fe": 0.017}}}, "structure": {"cell": {"a": 3.165, "c": 10.225}, "sites": [["Hf", "1a", 0, 0, 0], ["Hf", "2g", 0, 0, 0.302], ["Nb", "1d", 0.5, 0.5, 0.5], ["Fe", "2h", 0.5, 0.5, 0.1538]], "relaxed_in": "r²SCAN", "starting_structure": "a calculated one from the Alexandria database"}, "ground_state": {"method": "r²SCAN", "program": "dft", "energy_above_hull_meV_per_atom": 85, "magnetic_order": "antiferromagnetic"}, "notes_on_the_results": {"notes": ["Spin–orbit coupling is added to the collinear state by second variation. In r²SCAN the spin moments within atomic spheres are Hf2 ±0.15, Nb ±0.07, Fe ±1.26 μB.", "The spins lie in the plane at right angles to c. Along c they cost 0.072 meV per magnetic atom more, so K = −0.225 MJ/m³, to within about 0.096 from the k-points and how they are summed.", "In meV per magnetic atom, the energy along [110] less that along c is made of −0.0007 from spin–orbit coupling in second variation with smearing, −0.0616 from removing the smearing and −0.0096 from the dipolar fields between the atoms (without a sample's shape). Half the change in each element's spin–orbit energy is Hf −0.0156, Nb −0.0431, Fe +0.0855. That splits what two elements cause together equally between them, and would add up to the first part if second order were exact. Here the shares add up to +0.0268, which is far from it, so they are at best a rough guide to which element causes the anisotropy.", "Orbital moments are means over a site's atoms, projected on orthogonalised (Löwdin) atomic orbitals, in second variation, and positive where parallel to the atom's spin.", "The elements' parts nearly cancel, so second variation may be far off a self-consistent result.", "The dipolar part is summed over the spin density of the run without spin–orbit coupling. It leaves out each atom's field on itself, taking an atom to be all the points that lie nearest to it. With touching spheres as the atoms, it would be −0.008 meV per magnetic atom, in place of −0.010.", "In its projected form, r²SCAN sees the spin density only along the direction that is being tested, so a tilt of the spins away from that direction has no exchange field.", "By the DFT code's own check, second variation's spin–orbit part may be off even in sign, through terms of higher order in the coupling or too coarse a k-mesh.", "The finest k-mesh has 5,292 points. The directions' energies are summed on it by tetrahedra, which have no smearing but converge more slowly with the k-mesh. The density, the spin and orbital moments and the elements' shares have a Gaussian smearing of 0.1 eV. The PAW data and the cutoff, of 561 eV, are the defaults of the DFT code."]}, "run_times": {"this_property": ["r²SCAN single point (12 atoms, 196 k-points, spin-polarised): 81 s on 8 vCPUs (Intel Xeon).", "NumPy and SciPy, dipolar sum over the spin density: 11 s on 8 vCPUs (Intel Xeon).", "r²SCAN single point with force-theorem magnetic anisotropy, continued from the converged state, 3 runs (12 atoms, 196 k-points, spin-polarised): from 3.6 min to 23 min (5,292-point k-mesh for the non-self-consistent bands) on 8 vCPUs (Intel Xeon), summing to 38 min.", "Together these used 5.2 vCPU-hours."]}}